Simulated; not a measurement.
{"formula": "Y5AgSe8", "space_group": "F-43m", "property": "effective masses", "method": {"name": "r²SCAN+rVV10 without spin–orbit coupling or phonons, as the bare bands' conductivity masses, averaged over each edge's carriers at 300 K", "program": "The DFT code and BoltzTraP2 26.3.1", "known_error": "In our tests against HSE06 with spin–orbit coupling, r²SCAN's mean masses were 8% off for the electrons of 12 semiconductors and 13% off for the holes of nine, which were mostly too light."}, "notes": ["The distance to the next band is the least at one k-point, among the states within 0.1 eV of the edge.", "Spin–orbit coupling splits a degenerate valence top, and in our tests on nine cubic crystals made the holes' density-of-states mass 1.8 times lighter.", "The remaining notes are on the crystal's structure and ground state.", "r²SCAN+rVV10 puts Cu's and Ag's filled d levels too high, so such a compound's gap is typically 0.6 to 1.1 eV too narrow, and can close."], "structure": {"cell": {"a": 11.756}, "sites": [["Ag", "4a", 0, 0, 0], ["Y", "4c", 0.25, 0.25, 0.25], ["Y", "16e", 0.6296, 0.6296, 0.6296], ["Se", "16e", 0.3836, 0.3836, 0.3836], ["Se", "16e", 0.8691, 0.8691, 0.8691]], "relaxed_in": "r²SCAN+rVV10", "starting_structure": "a calculated one from the Alexandria database"}, "values": {"electron_mass_mₑ": 0.59, "electron_density_of_states_mass_mₑ": 1.1, "effective_density_of_conduction_states_at_300_K_per_cm3": 2.7e+19, "conduction_bottom_at": "Γ", "distance_to_the_next_conduction_band_eV": 0.0, "hole_mass_mₑ": 1.6, "hole_density_of_states_mass_mₑ": 4.5, "effective_density_of_valence_states_at_300_K_per_cm3": 2.4e+20, "valence_top_at": "Γ", "distance_to_the_next_valence_band_eV": 0.0}, "ground_state": {"method": "r²SCAN+rVV10", "program": "dft", "energy_above_hull_meV_per_atom": 64, "magnetic_order": "none"}, "notes_on_the_results": {"notes": ["Two bands meet at the conduction bottom.", "Three bands meet at the valence top.", "The remaining notes are on the crystal's structure and ground state.", "Another structure of this formula, one built by analogy in space group I-4, lies 25 meV per atom below the crystal."]}, "run_times": {"this_property": ["r²SCAN+rVV10 single point with band energies (14 atoms, 3×3×3 k-mesh, bands at 10 k-points): 17 s on 4 vCPUs (AMD EPYC).", "r²SCAN+rVV10 single point with band energies, 5 runs (14 atoms, 3×3×3 k-mesh): from 15 s (bands at 45 k-points) to 70 s (bands at 320 k-points) on 16 vCPUs (AMD EPYC), summing to 3.4 min.", "BoltzTraP2, band interpolation and Boltzmann transport (14 atoms, 6 bands, 185 irreducible k-points): 6 s on 4 vCPUs (AMD EPYC).", "Together these used 55 vCPU-minutes."]}}